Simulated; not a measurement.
{"material": "perovskite SrTiO₃ with 1 Zr for Ti in 4 formula units, as a (111) film clamped to the lattice of SrRuO₃", "wanted": "its permittivity, soft modes and gap, as a capacitor's dielectric", "series": ["perovskite SrTiO₃ with 1 Zr for Ti in 4 formula units, as a (hkl) film clamped to the lattice of SrRuO₃: the film's plane changes", "perovskite SrTiO₃ with 1 M for Ti in 4 formula units, as a (111) film clamped to the lattice of SrRuO₃: M changes"], "method": "Plane-wave PAW DFT in VASP 6.6.1 (a patched build, r10), at 0 K and without spin, in a neutral periodic cell, Sr₄Ti₃ZrO₁₂. It has a cutoff of 600 eV, mostly the GW potentials, a correction for Pulay stress, and 16 k-points, moved a quarter of a step off Γ. The learned potential PET-MAD searched for distortions from 33 shaken starts, and PBEsol relaxed its lowest minimum. Each functional relaxed the atoms and the lattice itself, and went on downhill wherever a vibration at Γ was unstable, alone or with a strain, whose stiffness was taken from the learned potential. So only distortions with this cell's period were tried. PBEsol then relaxed the cell again from the forms into which a field of 1 MV/cm, in any functional, had switched it while storing under a quarter of its work. The forms that the field gave in r²SCAN+rVV10 were also relaxed in their own functional. None ended in another form of this phase that was clearly lower. The film is a bulk cell with no surfaces, which can stretch and shear out of its plane. Its strain is counted from the stress-free cell's lattice in the same functional, made cubic at its own volume, and is positive in tension. The electrode gives only its lattice, which is relaxed in that functional without spin. The misfit is between the two crystals' lattices, each averaged to its ideal phase's symmetry. Force constants are by central differences: along all 57 directions in PBEsol, and along the soft and polar ones (17 in r²SCAN+rVV10 and 18 in the LDA) in the others, with PBEsol's between the rest. Optical permittivities and Born charges are by perturbation theory, which VASP doesn't have for meta-GGAs. So each permittivity that is labelled r²SCAN+rVV10 has that functional's structure and forces, but PBEsol's optical part and Born charges on that structure. For fields of 1 MV/cm, the atoms are relaxed at fixed strain under the field's forces on their zero-field Born charges, with the symmetry that the field leaves. Gaps are on a finer mesh through Γ. A hybrid's is for the r²SCAN+rVV10 structure, as PBEsol's gap there plus the hybrid's change from it on a coarse mesh. The dielectric-dependent hybrid is PBE0 with its share of exact exchange set to 1 over PBEsol's mean optical permittivity there.", "definitions": "Permittivities are relative and at fixed strain, for one domain with classical ions at 0 K, and have no part from moving walls, hopping defects or carriers. a, b and c are the conventional axes of the ideal perovskite structure, as this cell deforms them. Where it shears them, values along a, b and c are along the three perpendicular directions that lie nearest to them. A mean is a third of the trace. A numerical range is for every force constant being 0.1 eV/Å² stiffer or softer, and a permittivity is given as over a value where a direction that carries a dipole is too flat to resolve. The permittivity between two fields is the change in electric displacement over the change in field, each applied to the relaxed cell. An axis's soft mode is the lowest transverse vibration that gives at least a tenth of the ions' permittivity along it, or else the one that gives most. Where several give about a tenth, a slight change in the forces can change which that is. Even with no strain, a film's plane can split equal vibrations, and so their share. A negative frequency is an imaginary one. A polar distortion is one that allows a polarisation which the ions on their ideal sites wouldn't, and may be only a dopant's off-centring. Shifts are from the nearest ideal sites, less the anions' mean shift. Their polarisation has no part from the electrons, and includes that of the atoms that move around a dopant or vacancy, which isn't ferroelectricity. Space groups hold within 0.012 Å, and coordinations are Hoppe's effective ones. A cell's framework is the bonds of the cations on Ti's sites, up to 1.3 times each one's mean length. The cell counts as its phase while it keeps most of the ideal framework's bonds, gains few others, and keeps roughly its shape, so it may be tilted, distorted, or rebuilt around a dopant.", "known_errors": ["Against measurements, where the first method is judged by marks that were set beforehand. In these checks alone, a cell with any polar distortion counts as having a 1/ε of 0, since none of the measured crystals is ferroelectric.", "1/ε of titanates and KTaO₃ at room temperature, in r²SCAN+rVV10, PBEsol and the LDA: 5 values are off by a mean 46%, 61% and 32%, or with signs −43%, −61% and −12% (mark 20%). That misses. Scored again afterwards, with each polar cell's own permittivity: 5 values are off by a mean 36%, 42% and 32%, or with signs −33%, −41% and −12%.", "1/ε of rutile, titanates and BaZrO₃ under 50 K, in r²SCAN+rVV10, PBEsol and the LDA: 6 values are off by a mean 32%, 49% and 31%, or with signs −27%, −49% and −2.7% (mark 20%). That misses.", "1/ε between undoped oxides or their axes, in r²SCAN+rVV10, PBEsol and the LDA: 20 changes are off by 23%, 24% and 26% of their mean size (mark 50%); the sign is right in 20, 20 and 20 of 20 (mark 80%). That passes. Scored again afterwards, with each polar cell's own permittivity: 20 changes are off by 24%, 26% and 26% of their mean size; the sign is right in 20, 19 and 20 of 20.", "1/ε with doping or alloying, in rutile, perovskites and MgO, where Al in rutile has only a sign, in r²SCAN+rVV10, PBEsol and the LDA: 7 changes are off by 132%, 122% and 136% of their mean size (mark 50%); the sign is right in 8, 5 and 7 of 10 (mark 80%). That misses. Scored again afterwards, with each polar cell's own permittivity: 7 changes are off by 62%, 72% and 63% of their mean size; the sign is right in 8, 6 and 7 of 10.", "Whether a crystal, alloy or strained film is ferroelectric when cold, in r²SCAN+rVV10, PBEsol and the LDA: it's right in 17, 15 and 17 of 19 (mark 80%). That passes.", "Anatase's soft mode under strain, with no measurement on strained rutile, in r²SCAN+rVV10, PBEsol and the LDA: 3 changes are off by 113%, 121% and 62% of their mean size (mark 50%); the sign is right in 3, 3 and 3 of 3 (mark 100%). That misses.", "SrTiO₃'s permittivity between ±1 MV/cm at room temperature, from a fit that is probably extrapolated, and which of two directions in rutile a field lowers more, in r²SCAN+rVV10, PBEsol and the LDA: 1 value is off by 39%, 54% and 17%, or with signs 39%, 54% and 17% (mark 30%); the sign is right in 1, 1 and 1 of 1 (mark 100%). That misses.", "Undoped oxides' soft modes at room temperature, in r²SCAN+rVV10, PBEsol and the LDA: 11 values are off by a mean 17%, 27% and 15%, or with signs −14%, −27% and −9% (mark 15%). That misses.", "Lattice constants from rutile to RuO₂, IrO₂ and SnO₂, in r²SCAN+rVV10, PBEsol and the LDA: 6 changes are off by 10%, 17% and 16% of their mean size (mark 20%); the sign is right in 6, 6 and 6 of 6 (mark 100%). That passes.", "Undoped oxides' lattice constants at room temperature, in r²SCAN+rVV10, PBEsol and the LDA: 12 values are off by a mean 0.2%, 0.3% and 1.2%, or with signs −0.2%, −0.3% and −1.2% (mark 0.5%). That passes.", "Undoped oxides' optical permittivity, which for the first method is PBEsol's on its structure, in r²SCAN+rVV10, PBEsol and the LDA: 7 values are off by a mean 15%, 16% and 15%, or with signs 15%, 16% and 15% (mark 10%). That misses.", "Undoped oxides' gaps, mostly optical ones, in HSE06, the dielectric-dependent hybrid, r²SCAN+rVV10, PBEsol and the LDA: 18 values are off by a mean 8%, 6%, 29%, 42% and 40%, or with signs −2.6%, 3.0%, −29%, −42% and −40% (mark 10%); 11 changes are off by 38%, 20%, 38%, 48% and 43% of their mean size (mark 50%); the sign is right in 10, 11, 10, 9 and 10 of 11 (mark 80%). That passes.", "Undoped SrTiO₃ is slightly ferroelectric here in r²SCAN+rVV10 and PBEsol, but not in the LDA, so a change that undoes this can raise its permittivity. The real crystal isn't polar even when cold, because of its ions' quantum motion, which is left out here.", "A ferroelectric cell's permittivity is that of one frozen domain. So a dopant or strain that makes it more polar can lower it here, and yet raise it at room temperature, by bringing the Curie point nearer. No such permittivity has a check against measurements.", "A finer k-mesh moved a soft mode's force constant by up to 0.1 eV/Å² in rutile, anatase and SrTiO₃, which is about 3% of a permittivity of 100, and 30% of one of 1,000. Equivalent axes can differ by as much. Four cases were repeated whole on finer meshes, which moved their gaps by under 1%.", "In the first 63 repeats in Quantum ESPRESSO, with other potentials, PBEsol's 1/ε differed by a median 3%. Soft crystals differed more: KTaO₃'s permittivity was about 330 here and 2,500 there, and BaO's 109 and 75.", "A doped cell is one arrangement, and not an average over them. So the arrangement, and the cell's shape, can decide the sign of a change, and of a trend with the share.", "The learned potential slightly favours polar forms. Of the first 135 cells that were searched again from another seed, two ended lower, by 1 and 4 meV per formula unit. "], "doubts": ["Some of these results are doubtful; see the notes after them."], "static_permittivity_normal_to_the_film": {"r²SCAN+rVV10": 330, "PBEsol": 128, "LDA": 248}, "static_permittivity_along_a_b_c": {"r²SCAN+rVV10": [459, 283, 52.1], "PBEsol": [158, 148, 52.6], "LDA": [348, 210, 62.5]}, "mean_static_permittivity": {"r²SCAN+rVV10": 265, "PBEsol": 120, "LDA": 207}, "principal_static_permittivities": {"r²SCAN+rVV10": [50.9, 262, 481], "PBEsol": [52.1, 148, 160], "LDA": [62.0, 190, 369]}, "optical_permittivity_along_a_b_c": {"PBEsol on the r²SCAN+rVV10 structure": [5.73, 5.73, 5.59], "PBEsol": [5.68, 5.69, 5.56], "LDA": [5.77, 5.78, 5.66]}, "normal to the film": {"static_permittivity's_numerical_range": {"r²SCAN+rVV10": [262, "no upper bound"], "PBEsol": [117, 161], "LDA": [207, 327]}, "permittivity_between_fields_of_±1_MV_per_cm": {"r²SCAN+rVV10": 153, "PBEsol": 165, "LDA": 136}, "polarisation_gained_in_each_field_uC_per_cm2": {"r²SCAN+rVV10": [16.77, 10.1], "PBEsol": [20.89, 8.08], "LDA": [12.58, 11.26]}, "energy_stored_in_each_field_J_per_cm3": {"r²SCAN+rVV10": [3.43, 4.24], "PBEsol": [4.14, 3.72], "LDA": [4.62, 4.91]}}, "soft_mode_along_a_b_c_per_cm": {"r²SCAN+rVV10": [43, 74, 164], "PBEsol": [92, 92, 156], "LDA": [52, 69, 152]}, "its_share_of_the_ions'_permittivity": {"r²SCAN+rVV10": [0.23, 0.75, 0.18], "PBEsol": [0.18, 0.32, 0.15], "LDA": [0.41, 0.18, 0.18]}, "the_cell's_lowest_and_highest_optical_vibration_per_cm": {"PBEsol": [46, 830]}, "gap_eV": {"r²SCAN+rVV10": 2.52, "PBEsol": 2.22, "LDA": 2.1, "HSE06": 3.66, "dielectric-dependent hybrid": 3.72}, "dielectric-dependent_hybrid's_share_of_exact_exchange": 0.176, "space_group": {"r²SCAN+rVV10": "P1, with a polar distortion", "PBEsol": "P1, with a polar distortion", "LDA": "P1, with a polar distortion"}, "a_b_c_A": {"r²SCAN+rVV10": [3.916, 3.924, 3.962], "PBEsol": [3.909, 3.92, 3.952], "LDA": [3.87, 3.885, 3.918]}, "angles_deg": {"r²SCAN+rVV10": [89.0, 89.1, 89.7], "PBEsol": [89.0, 89.1, 89.6], "LDA": [88.9, 89.1, 89.6]}, "volume_per_formula_unit_A3": {"r²SCAN+rVV10": 60.87, "PBEsol": 60.53, "LDA": 58.89}, "mean_polar_shift_of_Ti_along_a_b_c_A": {"r²SCAN+rVV10": [-0.018, -0.021, 0.072], "PBEsol": [-0.035, -0.035, 0.077], "LDA": [-0.007, -0.015, 0.062]}, "polarisation_of_the_ions'_shifts_by_formal_charges_uC_per_cm2": {"r²SCAN+rVV10": 8.8, "PBEsol": 10.9, "LDA": 7.6}, "mean_angle_at_the_anions_that_join_octahedra_deg": {"r²SCAN+rVV10": 167.0, "PBEsol": 165.5, "LDA": 165.2}, "as_a_film": {"normal_along_a_b_c": [0.58, 0.58, 0.57], "electrode's_a_A": {"r²SCAN+rVV10": [3.91], "PBEsol": [3.9], "LDA": [3.864]}, "strain_of_a_that_sets_the_plane_percent": {"r²SCAN+rVV10": [-1.09], "PBEsol": [-1.2], "LDA": [-1.12]}, "mean_stress_in_the_plane_GPa": {"r²SCAN+rVV10": -3.6, "PBEsol": -3.6, "LDA": -3.6}, "energy_over_the_stress-free_cell_meV_per_formula_unit": {"r²SCAN+rVV10": 16.3, "PBEsol": 16.6, "LDA": 15.0}}, "what_explains_them_in_r²SCAN+rVV10": {"by_element": {"Sr": {"mean_bond_A": 2.717, "shortest_bond_A": 2.521, "coordination": 10.5, "largest_shift_A": 0.11, "mean_PBEsol_born_charge_along_a_b_c_e": [2.49, 2.51, 2.6]}, "Zr": {"mean_bond_A": 2.061, "shortest_bond_A": 2.05, "coordination": 6.0, "largest_shift_A": 0.02, "mean_PBEsol_born_charge_along_a_b_c_e": [6.5, 6.48, 6.59]}, "Ti": {"mean_bond_A": 1.947, "shortest_bond_A": 1.862, "coordination": 5.8, "largest_shift_A": 0.11, "mean_PBEsol_born_charge_along_a_b_c_e": [6.84, 6.84, 6.43]}, "O": {"largest_shift_A": 0.4, "mean_PBEsol_born_charge_along_a_b_c_e": [-3.08, -3.09, -3.02]}}, "framework's_bonds": {"ideal": 24, "lost": 0, "new": 0}, "valence_edge": {"over_the_mean_potential_at_the_oxygen_cores_eV": 121.98, "elements'_shares": {"O": 0.97}}, "conduction_edge": {"over_the_mean_potential_at_the_oxygen_cores_eV": 124.5, "elements'_shares": {"Ti": 0.95}}}, "changes": {"from": "perovskite SrTiO₃ with 1 Zr for Ti in 4 formula units, as a (111) film at 0% biaxial strain", "1000 over the static permittivity normal to the film": {"r²SCAN+rVV10": -8.3, "PBEsol": -5.8, "LDA": -4.1, "methods_agree_on_the_sign": "yes"}, "1000 over the mean static permittivity": {"r²SCAN+rVV10": -6.1, "PBEsol": -3.9, "LDA": -2.9, "methods_agree_on_the_sign": "yes"}, "the permittivity between fields of ±1 MV/cm normal to the film": {"r²SCAN+rVV10": -11.0, "PBEsol": -14.0, "LDA": -9.0, "methods_agree_on_the_sign": "yes"}, "the gap, in eV": {"r²SCAN+rVV10": -0.1, "PBEsol": -0.09, "LDA": -0.04, "HSE06": -0.09, "dielectric-dependent hybrid": -0.13, "methods_agree_on_the_sign": "yes"}}, "r²SCAN+rVV10_structure": {"cell_A": [[3.923, 3.937, 0.105], [3.91, -3.91, 0.0], [-0.013, -0.027, -7.924]], "fractional_positions": {"Sr": "0.0035 0.9989 0.4883; 0.9918 0.0005 0.0076; 0.4993 0.4997 0.4888; 0.4965 0.5022 0.0066", "Zr": "0.0003 0.4998 0.7500", "Ti": "0.9949 0.5002 0.2502; 0.4994 0.9992 0.7389; 0.4953 0.0013 0.2406", "O": "0.0149 0.5244 0.4923; 0.9901 0.4752 0.0102; 0.3073 0.2895 0.7452; 0.4880 0.9776 0.5015; 0.2423 0.2396 0.2577; 0.5126 0.0227 0.0067; 0.2133 0.8051 0.7696; 0.2616 0.7408 0.2354; 0.7902 0.1933 0.7357; 0.6956 0.7107 0.7594; 0.7421 0.2597 0.2687; 0.7612 0.7597 0.2464"}}, "notes_on_the_results": {"doubts": ["In r²SCAN+rVV10 and the LDA a vibration that carries a dipole is so soft that the static permittivity normal to the film is uncertain by more than 20%.", "The functionals differ more than twofold on the static permittivity normal to the film.", "The dopants have one of several orientations to the film, the same at every strain. In the stress-free cell, PBEsol's permittivity is 82.7 normal to this plane, and 82.7 to 95.4 over the planes that are equivalent without dopants or distortions.", "In r²SCAN+rVV10 and PBEsol a field of 1 MV/cm seems to switch the cell to another polarisation or form, so the permittivity between the fields includes that jump, and may not be reversible.", "In r²SCAN+rVV10, PBEsol and the LDA the cell is polar, so its permittivity may be a frozen ferroelectric's, and far from that at room temperature."]}, "run_times": ["a search with the learned potential PET-MAD, 3 runs (20 atoms): 99 to 127 s each on 16 vCPUs (AMD EPYC).", "PBEsol relaxation in VASP, 9 runs (20 atoms): 120 to 1,332 s each on 16 vCPUs (AMD EPYC, Intel Xeon).", "PBEsol forces on displaced atoms in VASP, 14 runs (20 atoms): 739 to 1,348 s each on 16 vCPUs (AMD EPYC, Intel Xeon).", "r²SCAN+rVV10 relaxation in VASP, 5 runs (20 atoms): 583 to 2,132 s each on 16 vCPUs (AMD EPYC, Intel Xeon).", "PBEsol permittivity and Born charges by perturbation theory in VASP, 3 runs (20 atoms): 469 to 682 s each on 16 vCPUs (AMD EPYC).", "r²SCAN+rVV10 forces on displaced atoms in VASP, 17 runs (20 atoms): 376 to 960 s each on 16 vCPUs (AMD EPYC).", "r²SCAN+rVV10 relaxation under constant forces in VASP, 5 runs (20 atoms): 544 to 1,486 s each on 16 vCPUs (AMD EPYC, Intel Xeon).", "PBEsol relaxation under constant forces in VASP, 2 runs (20 atoms): 392 to 440 s each on 16 vCPUs (AMD EPYC, Intel Xeon).", "LDA relaxation in VASP, 3 runs (20 atoms): 289 to 1,963 s each on 16 vCPUs (AMD EPYC).", "LDA forces on displaced atoms in VASP, 8 runs (20 atoms): 116 to 802 s each on 16 vCPUs (AMD EPYC, Intel Xeon).", "LDA permittivity and Born charges by perturbation theory in VASP (20 atoms): 604 s on 16 vCPUs (Intel Xeon).", "LDA relaxation under constant forces in VASP, 2 runs (20 atoms): 380 to 489 s each on 16 vCPUs (AMD EPYC).", "r²SCAN+rVV10 levels on a fine mesh in VASP (20 atoms): 269 s on 16 vCPUs (AMD EPYC).", "PBEsol levels on a fine mesh in VASP, 3 runs (20 atoms): 221 to 244 s each on 16 vCPUs (AMD EPYC).", "LDA levels on a fine mesh in VASP (20 atoms): 181 s on 16 vCPUs (AMD EPYC).", "HSE06 single point in VASP, 2 runs (20 atoms): 494 to 505 s each on 32 vCPUs (AMD EPYC).", "dielectric-dependent hybrid single point in VASP (20 atoms): 474 s on 32 vCPUs (AMD EPYC)."]}